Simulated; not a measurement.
{"formula": "Zr3Fe2Pd", "space_group": "P4/mmm", "property": "magnetocrystalline anisotropy and orbital moments", "method": {"name": "r²SCAN with spin–orbit coupling, in the projected form, by second variation, summed by tetrahedra", "program": "dft", "known_error": "On 20 ferromagnetic metals in our tests, given their measured structures and orders, it had the measured easy direction for 16 and the anisotropy constant within a factor of two for 10, but another order can reverse its sign. r²SCAN has no unique form for spins that can tilt. On 60 random magnets with small cells, in the DFT code but with smearing, older PAW data and coarser k-meshes, the spin–orbit part in its multicollinear form, which we trust less, differed from the projected form's by a median of 21%, and had the other sign for 6. In the projected form, second variation came within 10% of self-consistent runs for 56 of the 58 of those that had both."}, "notes": ["The anisotropy is for 0 K, and includes the dipolar energy. We haven't tested the orbital moments against measurements.", "An element's sites are numbered as they come in the structure.", "The remaining notes are on the crystal's structure and ground state.", "r²SCAN puts the magnetic metals Cr, Fe and Co too low in energy beside many of their compounds, so one that has been made can seem unstable, most of all where that element is among its competing phases.", "r²SCAN can give a metal moments that are too large, or that the real one lacks, and can choose the wrong order."], "structure": {"cell": {"a": 3.238, "c": 9.882}, "sites": [["Zr", "1a", 0, 0, 0], ["Zr", "2g", 0, 0, 0.3199], ["Fe", "2h", 0.5, 0.5, 0.1684], ["Pd", "1d", 0.5, 0.5, 0.5]], "relaxed_in": "r²SCAN", "starting_structure": "a calculated one from the Alexandria database"}, "values": {"anisotropy_constant_MJ_per_m3": -0.24, "anisotropy_energy_meV_per_magnetic_atom": -0.077, "easy_plane_at_right_angles_to": "c", "direction_is_clear_of_the_k_point_error": true, "orbital_moments_μB": {"spins along c": {"Zr1": -0.022, "Zr2": -0.014, "Fe": 0.04}, "spins along a": {"Zr1": -0.02, "Zr2": -0.012, "Fe": 0.04}}}, "ground_state": {"method": "r²SCAN", "program": "dft", "energy_above_hull_meV_per_atom": 86, "magnetic_order": "antiferromagnetic"}, "notes_on_the_results": {"notes": ["In the calculated order, spins are parallel out to 6.48 Å, and opposed in all of the Fe–Fe pairs at 6.55 Å and in none at 7.24 Å. The real crystal's pattern can be another.", "Spin–orbit coupling is added to the collinear state by second variation. In r²SCAN the spin moments within atomic spheres are Zr1 ±0.53, Zr2 ±0.35, Fe ±1.88 μB. The magnetic atoms are taken to be those of Fe.", "The spins lie in the plane at right angles to c. Along c they cost 0.077 meV per magnetic atom more, so K = −0.237 MJ/m³, to within about 0.079 from the k-points and how they are summed.", "In meV per magnetic atom, the energy along a less that along c is made of −0.0150 from spin–orbit coupling in second variation with smearing, −0.0514 from removing the smearing and −0.0103 from the dipolar fields between the atoms (without a sample's shape). Half the change in each element's spin–orbit energy is Zr +0.0140, Fe −0.0356, Pd +0.0030. That splits what two elements cause together equally between them, and would add up to the first part if second order were exact. The shares leave out what removing the smearing adds, so they are at best a rough guide to which element causes the anisotropy.", "Orbital moments are means over a site's atoms, projected on orthogonalised (Löwdin) atomic orbitals, in second variation, and positive where parallel to the atom's spin.", "The dipolar part is summed over the spin density of the run without spin–orbit coupling. It leaves out each atom's field on itself, taking an atom to be all the points that lie nearest to it.", "In its projected form, r²SCAN sees the spin density only along the direction that is being tested, so a tilt of the spins away from that direction has no exchange field.", "The finest k-mesh has 5,292 points. The directions' energies are summed on it by tetrahedra, which have no smearing but converge more slowly with the k-mesh. The density, the spin and orbital moments and the elements' shares have a Gaussian smearing of 0.1 eV. The PAW data and the cutoff, of 561 eV, are the defaults of the DFT code."]}, "run_times": {"this_property": ["r²SCAN single point (12 atoms, 196 k-points, spin-polarised): 39 s on 4 vCPUs (Intel Xeon).", "NumPy and SciPy, dipolar sum over the spin density: 10 s on 4 vCPUs (Intel Xeon).", "r²SCAN single point with force-theorem magnetic anisotropy, continued from the converged state, 3 runs (12 atoms, 196 k-points, spin-polarised): from 2.2 min to 13 min (5,292-point k-mesh for the non-self-consistent bands) on 4 vCPUs (Intel Xeon), summing to 21 min.", "Together these used 87 vCPU-minutes."]}}